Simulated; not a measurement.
{"material": "amorphous Hf₄₅Zr₂₃Si₁₈Al₁₄ oxynitride with 23% N", "nominal_atomic_percent": {"Al": 5.13, "Hf": 16.48, "N": 14.58, "O": 48.8, "Si": 6.59, "Zr": 8.42}, "how_its_cells_were_made": "The learned potential PET-MAD-S 1.6 cooled 6 melts of about 101 atoms (starting temperature 4000 to 4400 K) at 89 to 98 K/ps, with its pressure corrected to DFT's, to 45% of their starting temperature, and then to 300 K in a few ps. VASP, in r²SCAN+rVV10 without spin, then relaxed each glass's atoms and volume at 0 K. Springs kept the hot anions from pairing. So fast a quench leaves more disorder than a real glass has, and the composition may really crystallise or unmix.", "cells": 6, "density": {"method": "The volume that VASP's r²SCAN+rVV10 gave after the learned potential's quench.", "known_error": "It was 4% from the measured density (root mean square) in 45 oxide glasses and dense films.", "g_per_cm3": 6.82}, "thermal_conductivity": {"method": "Calculated by the harmonic theory of Allen and Feldman, in r²SCAN+rVV10 without spin, by our plane-wave PAW DFT code. That relaxed each cell's atoms again at its volume, to 0.003 eV/Å, and found its force constants by perturbation theory, at 500 eV and Γ. They were interpolated to 4×4×4 wavevectors, with the long-ranged forces of the Born charges. A mode's diffusivity sums its couplings to the others by the heat flux, and we gave that sum's delta function a Gaussian's standard deviation of 1.2 to 1.3 meV, which is four spacings of the lower half of the modes. The modes have Bose–Einstein statistics, and the structure is frozen at every temperature. Anharmonicity, the long free paths of sound waves, any electrons' heat and a film's interfaces are left out.", "known_error": "It usually reads low, and it failed its check on films. For about 55 bulk oxide glasses at room temperature, it gave a median 0.8 of the measured value, and 0.65 to 1.1 for eight in ten. About a quarter of those were measured as diffusivities, which we multiplied by our own heat capacities. For 19 oxide and nitride films the median was 0.8 too, but that range was 0.5 to 1.6, and it predicted the changes between one laboratory's films no better than assuming none. In–Zn and In–Ga–Zn oxides read 0.45 to 0.75, and no oxide of Hf or Zr could be checked. Other temperatures are nearly unchecked, and the cold values can be much lower still, as Si₃N₄'s was at 100 K.", "numerical_tests": "In tests on three to fourteen oxide cells each, other k-points, a higher cutoff or HSE06 moved the value at 300 K by under 2%. Twice the atoms moved Al₂O₃'s by 2%, and SiO₂'s by −1 ± 8%. VASP's force constants, with our own sum, agreed within 3% in two cells.", "cautions": ["Some of these results are doubtful; see the notes after them."], "at_300_k_w_per_m_k": 0.799, "its_standard_error_over_the_cells": 0.01, "by_cell_at_300_k_w_per_m_k": {"1": 0.788, "2": 0.794, "3": 0.839, "4": 0.821, "5": 0.793, "6": 0.761}, "thermal_diffusivity_at_300_k_mm2_per_s": 0.333, "by_temperature_w_per_m_k": {"100 K": 0.367, "150 K": 0.522, "200 K": 0.643, "250 K": 0.733, "300 K": 0.799, "400 K": 0.885, "500 K": 0.933, "600 K": 0.963}, "notes_on_the_results": {"cautions": ["In cell 3, some interpolated modes away from Γ are imaginary, and are left out."]}}, "minimum_thermal_conductivity": {"method": "Cahill and Pohl's formula, for comparison, with the speeds of sound from Voigt's averages of VASP's r²SCAN+rVV10 elastic constants. For those a learned potential proposed how the ions follow a strain.", "known_error": "For about 75 oxides and nitrides, the value at 300 K was a median 1.0 times the measured one, and 0.7 to 1.6 for eight in ten. Such cells' Young's moduli average about a fifth under the measured ones, so the speeds are probably a tenth low.", "longitudinal_and_transverse_speeds_km_per_s": [5.41, 2.88], "at_300_k_w_per_m_k": 1.0, "at_high_temperature_w_per_m_k": 1.2}, "thermodynamics": {"method": "Our harmonic sums over the same r²SCAN+rVV10 modes of our DFT code, at constant volume.", "known_error": "They weren't checked against measurements. They leave out anharmonicity, expansion, the glass transition and the configurational entropy.", "heat_capacity_j_per_g_k": {"100 K": 0.136, "150 K": 0.209, "200 K": 0.269, "250 K": 0.316, "300 K": 0.352, "400 K": 0.4, "500 K": 0.429, "600 K": 0.447}, "vibrational_entropy_at_300_k_j_per_k_and_mole_of_atoms": 17.8, "zero_point_energy_mev_per_atom": 77.8}, "vibrations": {"method": "Our sums over the same harmonic r²SCAN+rVV10 modes and Allen–Feldman diffusivities of our DFT code, with the cells pooled. A participation ratio is 1 where all atoms share a mode's energy equally.", "known_error": "They weren't checked against measurements. In four cells of various glasses, VASP's wavenumbers agreed within about 5 cm⁻¹ (root mean square). So small a cell describes the lowest band poorly, and overstates a localised mode's participation ratio.", "columns": ["per cent of the modes", "their mean diffusivity in mm²/s", "per cent of the conductivity at 300 K", "their mean participation ratio at Γ", "per cent of the infrared intensity at Γ, by the Born charges of every cell"], "by_wavenumber_per_cm": {"0 to 100": [7.6, 0.571, 18.3, 0.17, 0.8], "100 to 200": [16.1, 0.358, 23.4, 0.27, 4.3], "200 to 300": [15.0, 0.301, 17.0, 0.37, 11.1], "300 to 400": [13.5, 0.304, 13.8, 0.36, 19.1], "400 to 500": [12.8, 0.297, 11.1, 0.34, 16.6], "500 to 600": [11.7, 0.289, 8.3, 0.3, 16.8], "600 to 700": [7.6, 0.301, 4.6, 0.27, 9.9], "700 to 800": [6.1, 0.222, 2.2, 0.18, 5.9], "800 to 900": [4.6, 0.17, 1.0, 0.12, 6.8], "900 to 1000": [2.9, 0.085, 0.2, 0.06, 4.4], "1000 to 1100": [1.7, 0.095, 0.1, 0.04, 3.7], "1100 to 1200": [0.3, 0.034, 0.0, 0.02, 0.7]}}, "dielectric_response": {"method": "Perturbation theory in r²SCAN+rVV10 by our DFT code, on a shifted 2×2×2 mesh, with the ions' part from the harmonic modes at Γ. One soft mode can dominate that part in a cell, so these are medians over every cell.", "known_error": "These weren't themselves checked against measurements. In 356 oxide cells both constants were a median 2% above those of a method in VASP, whose static constant erred by about 25% against measured oxides. That one was 1.6 to 1.8 times too high for five of nine films with much La or Zr, and only 0.4 to 0.6 of the four highest measured constants, those of Nb₂O₅, SrTa₂O₆, LaLuO₃ and a bismuth borate.", "electronic_dielectric_constant": 4.55, "static_dielectric_constant": 18.6, "mean_born_charges_e": {"Al": 3.02, "Hf": 4.78, "N": -2.91, "O": -2.4, "Si": 3.46, "Zr": 4.9}}, "run_times": ["r²SCAN+rVV10 relaxation, perturbation theory with a field and Allen–Feldman sums in our DFT code, 6 runs (98 to 104 atoms): 456 to 860 s each on 16 vCPUs (AMD EPYC)."]}